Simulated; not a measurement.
{"formula": "GeSiS4", "space_group": "I-4", "property": "point defect", "of": {"defect": "S on Si's site"}, "method": {"name": "r²SCAN supercell at one k-point, searched from several starting structures in PBEsol, corrected for its size, and set against HSE06's band edges", "program": "VASP 6.6.1, with our DFT code for the band edges and the permittivity, and pydefect 0.10.1 for the correction", "known_error": "This sort of defect wasn't checked systematically, but donors' levels deeper than 0.1 eV were 0.4 eV from measured ones on average, and anion vacancies' 0.6 eV; formation energies were 0.5 eV off for Schottky and Frenkel pairs, nearly all in halides, and a like calculation of neutral oxygen vacancies was 0.8 eV off."}, "notes": ["Charges from +2 to −2 were calculated, in a supercell of 48 atoms whose images lie 11.2 Å apart. There, at one mean-value k-point, away from Γ, VASP relaxed 15 defect structures with PBEsol, and then, with r²SCAN, the best at each charge that the defect held. A relaxation stops, often at its first step in the second functional, once it is predicted to gain under 4 meV more in the first or 8 meV in the second, and that gain is counted. One that runs out of steps may have up to 50 meV left. The size correction (after Kumagai and Oba) uses a static permittivity of 7.2 to 8.6 by axis.", "The remaining notes are on the crystal's structure and ground state.", "The gap in r²SCAN is typically 20 to 30% too narrow, by our tests."], "caution": "Some of these results are doubtful; see the notes after them.", "values": {"host_band_gap_eV": 3.58, "stable_charges": [2, 1, 0, -1, -2], "transition_levels": [{"charges": "+2/+1", "above_valence_band_eV": 0.65, "below_conduction_band_eV": 2.93}, {"charges": "+1/0", "above_valence_band_eV": 1.24, "below_conduction_band_eV": 2.34}, {"charges": "0/-1", "above_valence_band_eV": 2.44, "below_conduction_band_eV": 1.14}, {"charges": "-1/-2", "above_valence_band_eV": 2.47, "below_conduction_band_eV": 1.11}], "formation_energy_with_fermi_level_at_valence_band_top_eV": {"+2": 0.58, "+1": 1.24, "0": 2.48, "-1": 4.91, "-2": 7.38}, "formation_energy_with_fermi_level_in_mid_gap_eV": 2.48, "growth_for_these_energies": {"favours_the_defect": "most", "chemical_potentials_from_elements_at_0_K_eV": {"S": 0.0, "Si": -2.28}, "in_equilibrium_with": ["the phases into which the crystal would decompose, in its place", "elemental S", "solid GeS₂ from the Materials Project"]}, "opposite_growth": {"chemical_potentials_from_elements_at_0_K_eV": {"S": -0.6, "Si": -1.07}, "in_equilibrium_with": ["the phases into which the crystal would decompose, in its place", "elemental Ge", "solid SiS₂ from the Materials Project"], "adds_to_formation_energy_eV": 1.81}, "unpaired_electrons": {"+2": 0, "+1": 1, "0": 0, "-1": 1, "-2": 0}, "capture_of_a_carrier": {"charge_before": 1, "captures": "electron", "zero_phonon_line_eV": 2.34, "relaxation_energy_eV": 0.55, "mean_phonon_energy_meV": 35, "huang_rhys_factor": 15.5, "classical_barrier_to_nonradiative_capture_eV": 1.46, "emission_peak_if_radiative_eV": 1.79, "emission_width_at_300_K_eV": 0.43}}, "structure": {"cell": {"a": 5.616, "c": 8.853}, "sites": [["Ge", "2a", 0, 0, 0], ["Si", "2c", 0, 0.5, 0.25], ["S", "8g", 0.223, 0.2591, 0.1288]], "relaxed_in": "r²SCAN", "starting_structure": "a calculated one from the Alexandria database"}, "ground_state": {"method": "r²SCAN", "program": "our DFT code", "energy_above_hull_meV_per_atom": 9, "magnetic_order": "none"}, "notes_on_the_results": {"notes": ["Aligned by the mean electrostatic potential, HSE06's valence-band top lies 0.46 eV below r²SCAN's, and its conduction-band bottom 0.30 eV above r²SCAN's, whose gap is 2.82 eV with the supercell's settings. Unless it is said below, a deep level stays put while those edges move, so its depth changes by that edge's shift.", "At a charge of +2, it has 4 S at 2.05 Å, where Si had 4 S at 2.13 Å. At a charge of +1, with one unpaired electron and 58% of the atoms' spin on one S, it has 3 S at 2.06 to 2.10 Å, where Si had 4 S at 2.13 Å (of which 1 S is now 2.58 Å away). At a charge of 0, it has 4 S at 2.09 to 2.49 Å, where Si had 4 S at 2.13 Å, and lies 0.3 Å off the site. At a charge of −1, with one unpaired electron and 58% of the atoms' spin on two S, it has 2 S at 2.03 to 2.06 Å, where Si had 4 S at 2.13 Å (of which 2 S are now 2.66 to 3.25 Å away), and lies 1.2 Å off the site, and one S atom has moved 1.1 Å towards the defect's site. At a charge of −2, it has 2 S at 2.01 to 2.07 Å, where Si had 4 S at 2.13 Å (of which 2 S are now 2.78 to 3.28 Å away), and lies 1.3 Å off the site, and one S atom has moved 1.2 Å towards the defect's site.", "These energies put the crystal 9 meV per atom above its competing phases of other formulas, which is within the functional's error, so it is taken as level with them, which narrows the chemical potentials' range or fixes them.", "At a charge of +1 the defect can capture an electron from the conduction-band bottom, which frees 2.34 eV. The atoms then move, by 4.6 amu^½ Å in mass-weighted distance, and give 0.55 eV to phonons, so the emission peaks at 1.79 eV. Of that relaxation, 0.12 eV is the correction for the cell's size, mostly for the ions' polarisation beyond it. The motion and its forces are only those within the cell. By the forces that set off that motion, the phonons' mean energy is 35 meV, and so the Huang–Rhys factor is 16. That makes the band 0.33 eV wide at half its height in the cold, and 0.43 eV at 300 K. The two states' parabolas cross 1.5 eV up, which is the classical barrier to capture without light. Any error in HSE06's gap passes into these energies. Stiff modes rule the phonons' mean energy, so the Huang–Rhys factor is a lower bound. The electron is taken from its band's edge, though by this method it first traps itself in this crystal, by perhaps 0.25 eV, which would lower the zero-phonon line by as much. In our tests in GaN, this method's emission peaks were 0.15 to 0.9 eV too low.", "The charge −1 is stable by only 0.02 eV, which is within this method's error, so it may not be stable at all. Only the nearest neighbours are listed, so longer bonds may be left out. HSE06 often makes so wide a gap too narrow, by a few tenths of an eV or, in the widest, by over 2 eV, so levels may lie further from one edge or both than is given, and one just inside the true gap may be missed. The edges' error also passes into the formation energies of charged states, and of those with a shallow or localised carrier."]}, "run_times": {"this_property": ["Our DFT code, r²SCAN single point (6 atoms, 4×4×4 k-mesh): 13 s on 4 vCPUs (AMD EPYC 7571).", "Our DFT code, HSE06 single point with band energies (6 atoms, 4×4×4 k-mesh, bands at 2 k-points): 17 s on 16 vCPUs (AMD EPYC).", "Our DFT code, r²SCAN single point with band energies (6 atoms, 5×5×5 k-mesh, bands at 4 k-points): 7 s on 4 vCPUs (AMD EPYC).", "Our DFT code, r²SCAN DFPT Γ-point phonons, permittivity and Born charges with their ground state (6 atoms, 4×4×4 k-mesh, further k-points of its own for the field's response): 29 s on 4 vCPUs (Intel Xeon Platinum 8488C).", "pydefect, finite-size charge corrections, 16 runs: 2 to 3 s each on 4 vCPUs, summing to 33 s.", "Its runs, timed or not, include those on the perfect crystal, and any on an element, but not those behind its hull of competing phases."]}}